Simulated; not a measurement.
{"formula": "KTl2MnCl6", "space_group": "P-1", "property": "Bader charges", "method": {"name": "r²SCAN+U+rVV10 (U = 1.7 eV on Mn), with Bader's analysis of the density", "program": "our DFT code", "known_error": "In our tests on over 100 crystals, our DFT code's and VASP's mean charges of an element differed by 0.01 e in the median, and by about 0.3 e at most, in perchlorates, where our DFT code's match a calculation with all the electrons."}, "notes": ["Sites are numbered by element in the order of the structure's list, and are given only where an element's atoms differ by 0.05 e or more.", "A Bader charge is not an oxidation state: in a salt it's usually smaller, and in an alloy it also counts how the atoms share the space.", "Our own script averages the atoms' charges, and gives any maximum of the density on a bond between two like atoms of a non-metal or metalloid to those atoms.", "The values leave out spin–orbit coupling.", "The remaining notes are on the crystal's structure and ground state.", "In our tests on five chlorides and bromides, the gap in r²SCAN with a U was up to 1.5 eV too narrow.", "r²SCAN+U+rVV10 can choose the wrong magnetic order, or give one to a crystal that really has none."], "caution": "The crystal's structure or ground state is in some doubt; see the notes after the results.", "values": {"mean_charges_e": {"K": 0.86, "Tl": 0.77, "Mn": 1.62, "Cl": -0.67}, "charges_of_unlike_sites_e": {"Cl1": -0.65, "Cl2": -0.74, "Cl3": -0.62}, "mean_basin_volumes_Å3": {"K": 20.4, "Tl": 33.2, "Mn": 9.5, "Cl": 30.6}}, "structure": {"cell": {"a": 7.667, "b": 7.302, "c": 6.728, "alpha": 118.85, "beta": 87.92, "gamma": 118.16}, "sites": [["K", "1a", 0, 0, 0], ["Tl", "2i", 0.284, 0.501, 0.7595], ["Mn", "1f", 0.5, 0, 0.5], ["Cl", "2i", 0.207, 0.9384, 0.3214], ["Cl", "2i", 0.3338, 0.5282, 0.2913], ["Cl", "2i", 0.3592, 0.0028, 0.8069]], "relaxed_in": "r²SCAN+U+rVV10 (U = 1.7 eV on Mn)", "starting_structure": "a calculated one from the Alexandria database"}, "ground_state": {"method": "r²SCAN+U+rVV10", "program": "our DFT code", "energy_above_hull_meV_per_atom": 80, "magnetic_order": "ferromagnetic", "kind_of_order_is_decided_in_this_method": false}, "notes_on_the_results": {"notes": ["The remaining notes are on the crystal's structure and ground state.", "The magnetic order is undecided, since the lowest states are too close to rank with confidence.", "The gap depends on the order: in r²SCAN+U+rVV10 and on the same k-points, another state, with opposed spins and no net moment, has a gap that is 0.08 eV wider."]}, "run_times": {"this_property": ["Our DFT code, r²SCAN+U+rVV10 single point with Bader charges (10 atoms, 144 k-points, spin-polarised): 51 s on 16 vCPUs (Intel Xeon)."]}}